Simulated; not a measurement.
{"material": "amorphous SiO₂/largely crystalline HfO₂ with an oxide layer of 75% Zr and 25% Nb", "family": "dipole layers between amorphous silica and largely crystalline hafnia", "design": {"dopant": "Nb", "codopant": "Zr", "share": 75}, "added_cations_1e14_per_cm2": {"Nb": 1.81, "Zr": 5.44}, "method": "Learned potentials made this structure. NEP89 quenched the two films, and PET-MAD relaxed them, and then, with every mass set to 25 u, melted the middle of the stack at 5000 K, held it at 3200 K for 4.5 ps, cooled it to 1400 K in 9 ps and then to 100 K, and relaxed it. r²SCAN at 500 eV (PAW, Γ point, dipole correction) then relaxed it for up to 12 steps, towards 0.12 eV/Å. Atoms tagged 0 stayed where the potentials put them, and those tagged 2 moved as one body. The undoped stacks' and crystalline oxides' values were calculated beforehand in the DFT code, with the same PAW files. A threshold shift is the vacuum step of a blank, which is the same stack with a layer of HfO₂, less this stack's.", "check_against_measurements": "This method missed its check: for six elements, differences between mean shifts were 0.32 V off, where 0.25 was allowed and predicting no change gives 0.44. That supports a large change's direction, and not its size. The other quantities are unchecked. No measured shift was compared for Nb. No measured shift was compared for Zr.", "limits": "There is no silicon channel, gate metal or fixed charge, and the layer was put at the interface by hand. The potentials have no explicit long-range electrostatics. PET-MAD's energies favour large dipoles more than r²SCAN's do, so it probably exaggerates differences between layers. The slab's free faces can set its gap. The melt's height is fixed by an assumed volume for each oxide, which the added thickness mostly repeats.", "note": "This is one small glass. Its step scatters from glass to glass by 0.6 to 1.2 V, depending on the layer, so only the mean of many is a prediction. A state's shares are as the DFT code divides it among the atoms, and another division would give other shares.", "zero_of_the_shifts": "The blank only adds HfO₂ to HfO₂, which should shift nothing, yet its vacuum step lies 0.26 ± 0.05 V from that of the stack with no layer, for an unknown cause. So the zero of these shifts is unsure by about that much, and those from the blank were mostly more negative than the measured ones. This layer's mean shift is negative from the blank and positive from the stack with no layer, so the calculation doesn't show which way it moves a threshold.", "threshold_shift_of_all_cells_V": {"mean": -0.087, "standard_error": 0.065, "cells": 128, "mean_from_the_stack_with_no_layer": 0.178}, "r2SCAN": {"vacuum_step_hafnia_less_silica_eV": -2.252, "slab_gap_eV": 3.058, "highest_filled_state_shares": {"O": 0.96, "Si": 0.03, "Hf": 0.0, "Nb": 0.0, "Zr": 0.01}, "lowest_empty_state_shares": {"O": 0.32, "Si": 0.0, "Hf": 0.05, "Nb": 0.62, "Zr": 0.01}, "threshold_shift_V": 0.962, "largest_force_left_eV_per_angstrom": 0.068, "dopants": {"Nb": {"effective_coordination_number": 4.69, "oxygen_bond_angstrom": 1.945, "share_of_its_oxygens_on_Si": 0.0, "share_of_its_oxygens_on_Hf": 0.7}, "Zr": {"effective_coordination_number": 4.94, "oxygen_bond_angstrom": 2.055, "share_of_its_oxygens_on_Si": 0.42, "share_of_its_oxygens_on_Hf": 0.42}}, "Si_O_Si_bridges": 43, "oxygens_on_one_Si": 10, "O_O_bonds": 0}, "structure_from_the_learned_potentials": {"cell_angstrom": [10.5, 10.5, 29.0], "elements": "O Si O Si O O O Si Si Si Si O O O O O O O Si O O O O O O O O Si Si O O O Si Si Si Si O O O O O Si O Si Si O O Si O O O Si Si Si O O Si O O O O O O O O O O Si Si O O Si O O O Hf Hf O O O O Hf Hf O O Hf O O O Hf Hf O Hf O O O O O O Hf Hf Hf O Hf Hf O O O O O O O O O Hf Hf Hf O O O O Hf Hf O O O Hf O O Hf O Hf Hf O Hf O O O O Hf O O O O O Nb O O O O O Zr O O Zr Zr O Zr O O O Nb O O Zr O O O Zr", "tags": "0001110010001000011100110010001011000011000011100001111111001111101111101221112211222212211111211122221112111111111222212222221111212121221222221111111111111111111111111", "positions_angstrom": [[5.39, 8.342, 5.706], [2.246, 3.444, 5.79], [2.34, 6.485, 7.774], [3.564, 8.881, 10.825], [9.186, 5.256, 10.538], [5.959, 5.305, 13.515], [1.194, 2.421, 5.072], [0.856, 8.887, 6.288], [7.92, 4.442, 9.956], [4.861, 2.137, 6.404], [2.404, 6.354, 6.144], [0.125, 1.775, 7.397], [9.621, 9.297, 10.194], [1.341, 10.381, 5.85], [5.27, 7.155, 8.021], [6.27, 3.005, 6.416], [5.158, 4.375, 8.264], [3.406, 3.627, 9.979], [1.809, 0.943, 10.941], [6.19, 2.787, 14.707], [3.773, 2.955, 5.497], [7.704, 4.504, 8.3], [2.038, 7.65, 16.626], [3.416, 4.268, 12.652], [3.962, 6.274, 5.776], [1.108, 8.76, 7.886], [2.537, 8.003, 9.936], [6.443, 4.4, 7.269], [5.823, 9.786, 6.319], [7.312, 9.922, 5.73], [7.453, 0.33, 10.171], [1.628, 7.661, 5.55], [7.094, 5.837, 12.428], [7.085, 1.773, 10.833], [0.986, 2.712, 8.377], [5.941, 8.342, 8.877], [6.418, 5.698, 6.277], [5.719, 9.681, 7.948], [3.087, 10.449, 10.738], [0.47, 7.983, 12.092], [4.353, 1.982, 7.955], [0.433, 1.247, 5.894], [5.031, 0.62, 5.846], [8.786, 10.09, 6.283], [10.141, 9.327, 11.722], [5.051, 8.616, 10.224], [3.399, 8.385, 12.366], [1.553, 7.498, 8.787], [9.752, 8.802, 6.02], [9.444, 0.815, 5.431], [1.853, 4.984, 5.454], [2.609, 3.742, 11.379], [0.206, 5.144, 10.055], [5.938, 4.406, 14.85], [0.63, 0.133, 11.728], [2.157, 2.242, 11.857], [7.539, 8.598, 13.37], [5.668, 2.343, 10.204], [0.121, 3.906, 9.024], [8.699, 10.322, 7.898], [7.507, 8.313, 9.202], [6.799, 5.126, 10.977], [8.46, 5.457, 13.262], [0.398, 6.602, 9.411], [1.443, 1.634, 9.513], [2.088, 3.343, 7.388], [1.346, 4.766, 11.144], [8.323, 9.736, 9.354], [4.664, 3.065, 9.139], [8.148, 2.88, 10.302], [7.206, 1.68, 12.44], [5.295, 6.881, 6.419], [7.779, 7.746, 14.724], [7.777, 0.591, 23.924], [7.449, 9.341, 22.111], [9.891, 5.77, 19.804], [1.103, 5.97, 16.19], [0.834, 7.571, 20.247], [10.218, 0.596, 23.873], [4.921, 9.347, 21.914], [3.479, 0.636, 20.031], [2.054, 4.064, 18.61], [1.087, 4.091, 22.399], [2.526, 4.09, 23.926], [4.968, 7.596, 23.873], [8.923, 5.841, 23.499], [8.713, 4.06, 19.973], [7.777, 4.091, 23.928], [2.2, 2.341, 22.112], [9.692, 2.307, 19.692], [4.634, 5.817, 19.827], [0.75, 5.848, 18.289], [7.223, 4.167, 18.495], [6.009, 0.679, 20.219], [2.527, 0.59, 23.926], [5.556, 2.948, 18.058], [9.95, 4.59, 15.944], [0.841, 0.67, 20.034], [7.449, 2.342, 22.112], [3.672, 5.84, 23.5], [3.673, 9.339, 23.499], [6.337, 4.092, 22.401], [8.743, 8.887, 18.036], [7.31, 7.51, 18.725], [9.884, 9.205, 19.802], [2.199, 9.341, 22.111], [3.677, 7.693, 19.978], [8.484, 5.852, 18.211], [5.988, 5.931, 18.362], [0.791, 4.124, 20.263], [3.105, 2.132, 18.068], [6.094, 4.092, 20.251], [10.026, 7.236, 15.906], [7.019, 4.897, 15.979], [4.682, 2.3, 19.822], [1.086, 0.591, 22.4], [8.923, 2.342, 23.501], [10.218, 4.096, 23.87], [10.172, 2.348, 21.915], [0.932, 2.758, 14.453], [7.778, 7.591, 23.925], [1.087, 7.591, 22.398], [8.922, 9.341, 23.5], [2.527, 7.59, 23.924], [10.171, 9.35, 21.914], [10.171, 5.85, 21.914], [7.676, 0.216, 17.727], [6.608, 9.842, 13.771], [8.815, 0.422, 19.601], [2.18, 7.609, 18.63], [2.199, 5.84, 22.111], [4.792, 9.486, 19.79], [6.337, 7.591, 22.4], [8.766, 7.52, 20.17], [6.336, 0.59, 22.399], [3.526, 3.975, 20.037], [7.45, 5.84, 22.113], [10.218, 7.596, 23.87], [3.234, 9.534, 18.239], [3.672, 2.34, 23.501], [4.922, 2.347, 21.917], [4.967, 4.095, 23.872], [4.968, 0.593, 23.872], [4.921, 5.85, 21.916], [0.951, 0.766, 16.802], [2.032, 0.496, 18.479], [3.183, 5.796, 18.386], [1.847, 5.933, 14.314], [0.751, 9.238, 18.282], [7.027, 7.468, 12.284], [8.979, 2.166, 15.208], [8.557, 5.972, 15.172], [1.036, 9.205, 14.583], [8.744, 10.343, 16.007], [4.821, 2.194, 16.279], [1.846, 7.818, 13.456], [4.472, 4.3, 15.547], [2.732, 3.706, 14.441], [3.415, 1.918, 15.006], [1.945, 4.093, 16.479], [6.221, 9.293, 18.291], [0.014, 2.708, 16.01], [8.176, 2.312, 18.132], [0.352, 2.814, 18.129], [10.481, 9.284, 16.242], [6.098, 7.635, 20.319], [8.894, 9.392, 12.784], [6.278, 0.802, 16.279], [7.382, 1.081, 14.368]]}, "structure_after_r2SCAN": {"cell_angstrom": [10.5, 10.5, 29.0], "elements": "O Si O Si O O O Si Si Si Si O O O O O O O Si O O O O O O O O Si Si O O O Si Si Si Si O O O O O Si O Si Si O O Si O O O Si Si Si O O Si O O O O O O O O O O Si Si O O Si O O O Hf Hf O O O O Hf Hf O O Hf O O O Hf Hf O Hf O O O O O O Hf Hf Hf O Hf Hf O O O O O O O O O Hf Hf Hf O O O O Hf Hf O O O Hf O O Hf O Hf Hf O Hf O O O O Hf O O O O O Nb O O O O O Zr O O Zr Zr O Zr O O O Nb O O Zr O O O Zr", "tags": "0001110010001000011100110010001011000011000011100001111111001111101111101221112211222212211111211122221112111111111222212222221111212121221222221111111111111111111111111", "positions_angstrom": [[5.39, 8.342, 5.706], [2.246, 3.444, 5.79], [2.34, 6.485, 7.774], [3.555, 8.905, 10.813], [9.193, 5.244, 10.556], [5.868, 5.451, 13.398], [1.194, 2.421, 5.072], [0.856, 8.887, 6.288], [7.933, 4.449, 9.936], [4.861, 2.137, 6.404], [2.404, 6.354, 6.144], [0.125, 1.775, 7.397], [9.589, 9.309, 10.243], [1.341, 10.381, 5.85], [5.27, 7.155, 8.021], [6.27, 3.005, 6.416], [5.158, 4.375, 8.264], [3.355, 3.63, 9.858], [1.789, 0.986, 10.952], [6.004, 2.851, 14.431], [3.773, 2.955, 5.497], [7.704, 4.504, 8.3], [2.026, 7.771, 16.12], [3.514, 4.346, 12.471], [3.962, 6.274, 5.776], [1.108, 8.76, 7.886], [2.53, 8.006, 9.944], [6.443, 4.4, 7.269], [5.823, 9.786, 6.319], [7.312, 9.922, 5.73], [7.413, 0.324, 10.115], [1.628, 7.661, 5.55], [7.058, 5.925, 12.349], [7.084, 1.792, 10.716], [0.986, 2.712, 8.377], [5.941, 8.342, 8.877], [6.418, 5.698, 6.277], [5.719, 9.681, 7.948], [3.04, 10.462, 10.755], [0.56, 8.108, 12.133], [4.353, 1.982, 7.955], [0.433, 1.247, 5.894], [5.031, 0.62, 5.846], [8.786, 10.09, 6.283], [10.141, 9.389, 11.76], [5.039, 8.642, 10.21], [3.451, 8.442, 12.373], [1.553, 7.498, 8.787], [9.752, 8.802, 6.02], [9.444, 0.815, 5.431], [1.853, 4.984, 5.454], [2.63, 3.788, 11.267], [0.2, 5.155, 10.037], [5.801, 4.456, 14.646], [0.558, 0.249, 11.722], [2.199, 2.304, 11.833], [7.432, 8.679, 13.281], [5.646, 2.374, 10.184], [0.121, 3.906, 9.024], [8.699, 10.322, 7.898], [7.509, 8.301, 9.192], [6.803, 5.14, 10.932], [8.369, 5.583, 13.267], [0.378, 6.615, 9.397], [1.437, 1.647, 9.517], [2.088, 3.343, 7.388], [1.349, 4.783, 11.112], [8.321, 9.725, 9.347], [4.657, 3.071, 9.106], [8.163, 2.873, 10.194], [7.234, 1.757, 12.307], [5.295, 6.881, 6.419], [7.502, 7.872, 14.699], [7.648, 0.822, 23.526], [7.32, 9.572, 21.712], [9.774, 6.009, 19.394], [0.982, 6.079, 15.813], [0.729, 7.807, 19.833], [10.089, 0.827, 23.475], [4.791, 9.578, 21.516], [3.346, 0.83, 19.652], [1.929, 4.267, 18.261], [0.957, 4.322, 22.001], [2.397, 4.321, 23.528], [4.838, 7.826, 23.474], [8.794, 6.072, 23.101], [8.578, 4.343, 19.526], [7.648, 4.322, 23.53], [2.07, 2.572, 21.713], [9.522, 2.543, 19.337], [4.512, 6.02, 19.435], [0.654, 6.089, 17.902], [7.07, 4.374, 18.053], [5.893, 0.898, 19.81], [2.398, 0.821, 23.527], [5.436, 3.12, 17.718], [9.831, 4.772, 15.718], [0.725, 0.835, 19.65], [7.32, 2.573, 21.714], [3.542, 6.071, 23.102], [3.543, 9.57, 23.101], [6.207, 4.323, 22.002], [8.61, 9.118, 17.687], [7.169, 7.735, 18.341], [9.78, 9.406, 19.407], [2.07, 9.572, 21.713], [3.538, 7.912, 19.546], [8.369, 6.127, 17.693], [5.86, 6.161, 17.981], [0.656, 4.388, 19.894], [2.976, 2.325, 17.713], [5.957, 4.326, 19.858], [9.984, 7.445, 15.481], [6.869, 4.858, 15.83], [4.55, 2.51, 19.451], [0.957, 0.822, 22.002], [8.794, 2.572, 23.103], [10.089, 4.327, 23.472], [10.043, 2.579, 21.517], [0.736, 2.974, 14.111], [7.648, 7.822, 23.527], [0.958, 7.822, 21.999], [8.793, 9.572, 23.102], [2.398, 7.82, 23.525], [10.042, 9.581, 21.516], [10.041, 6.081, 21.516], [7.512, 0.426, 17.453], [6.479, 9.94, 13.527], [8.707, 0.627, 19.282], [2.084, 7.813, 18.161], [2.07, 6.071, 21.713], [4.638, 9.692, 19.402], [6.207, 7.822, 22.001], [8.636, 7.718, 19.779], [6.207, 0.821, 22.001], [3.389, 4.179, 19.673], [7.32, 6.071, 21.715], [10.089, 7.827, 23.472], [3.112, 9.759, 17.806], [3.543, 2.571, 23.103], [4.792, 2.578, 21.519], [4.838, 4.326, 23.474], [4.839, 0.824, 23.473], [4.791, 6.081, 21.518], [0.754, 1.014, 16.485], [1.888, 0.696, 18.097], [3.075, 5.982, 17.993], [1.821, 5.995, 14.017], [0.638, 9.414, 17.844], [7.008, 7.55, 12.168], [8.806, 2.378, 14.983], [8.375, 6.153, 15.166], [1.001, 9.596, 14.377], [8.538, 10.553, 15.682], [4.609, 2.278, 16.003], [1.924, 8.025, 13.535], [4.32, 4.358, 15.319], [2.599, 3.802, 14.146], [3.199, 1.994, 14.751], [1.804, 4.219, 16.16], [6.076, 9.478, 17.948], [-0.12, 2.87, 15.696], [8.036, 2.505, 17.815], [0.228, 3.017, 17.834], [10.284, 9.505, 15.858], [5.959, 7.836, 19.937], [8.888, 9.395, 12.838], [6.092, 0.925, 16.052], [7.255, 1.171, 14.185]]}, "run_times": ["melt and quench of 2 cells with the learned potential PET-MAD, 64 runs (169 atoms): 2,537 to 5,374 s each on 4 vCPUs (AMD EPYC, Intel Xeon).", "r²SCAN relaxation, 128 runs (169 atoms): 93 to 1,081 s each on 16 vCPUs (AMD EPYC, Intel Xeon).", "HSE06 single point, 4 runs (169 atoms): 486 to 819 s each on 16 vCPUs (AMD EPYC, Intel Xeon)."]}